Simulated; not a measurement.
{"formula": "HfTi2B4", "space_group": "Immm", "property": "relaxed structure and formation energy", "method": {"name": "r²SCAN", "program": "dft", "known_error": "On alloys and other crystals with few anions or none in our tests, it missed measured formation enthalpies by 0.05 eV per atom and volumes by 1.5% on average. Its competing phases and elements may have used any of our builds. Put on one zero, their energies agreed within 0.13 meV per atom in nine of ten, but about one magnetic run in fifty ended in another state."}, "notes": ["A learned potential took the relaxation's first steps, and DFT finished it. No distortion of lower symmetry was looked for, except any that an order of spins or orbitals brings, so the crystal may be unstable against one.", "The values with spin–orbit coupling rest on a further run, with no atom moved. All the others leave it out.", "The hull is built from a list of measured and predicted phases of these elements, in the same method. Most of those were relaxed by a learned potential and then loosely by DFT, which in a few left the potential's cell as it was.", "In our tests the cohesive energies of 22 transition metals missed by 0.4 eV per atom on average, and a compound carries its elements' errors in proportion.", "The states at the Fermi level are averaged over about 0.1 eV.", "A label such as B1 counts that element's sites, in the structure's order.", "The formation energy is relative to hcp Hf, ω-Ti (lower in r²SCAN than its usual form) and α-rhombohedral B.", "Our list of phases has no other structure of this formula, so none was compared."], "values": {"formation_energy_eV_per_atom": -0.964, "energy_above_hull_meV_per_atom": 4, "cohesive_energy_eV_per_atom": 6.75, "band_gap_eV": 0.0, "states_at_fermi_level_per_eV_per_atom": 0.28, "unenhanced_sommerfeld_coefficient_mJ_per_K2_per_mol_of_atoms": 0.65, "density_g_per_cm3": 7.3, "volume_Å3_per_atom": 10.32, "magnetic_order": "none", "formation_energy_with_spin_orbit_eV_per_atom": -0.964, "band_gap_with_spin_orbit_eV": 0.0, "states_at_fermi_level_with_spin_orbit_per_eV_per_atom": 0.28, "dimensions_of_bonding": 3, "is_polar": false, "nearest_neighbours_Å": {"B–B": 1.81, "Ti–B": 2.36, "Hf–B": 2.47}, "neighbours": {"Hf": "12 B (8 at 2.47 and 4 at 2.52 Å), 4 Ti at 3.02 Å and 4 Hf (2 at 3.09 and 2 at 3.36 Å)", "Ti": "7 B (2 at 2.36, 4 at 2.39 and 1 at 2.48 Å), 8 Ti (4 at 2.88, 2 at 3.09 and 2 at 3.36 Å) and 2 Hf at 3.02 Å", "B1": "3 B (2 at 1.81 and 1 at 1.88 Å), 2 Ti at 2.36 Å and 4 Hf at 2.47 Å", "B2": "2 B at 1.81 Å (117° apart), 5 Ti (4 at 2.39 and 1 at 2.48 Å) and 2 Hf at 2.52 Å"}, "lowest_mixture_of_other_formulas": [{"formula": "TiB", "space_group": "Pnma", "share_of_atoms": 0.571, "formation_energy_eV_per_atom": -0.893, "structure_is_from": "the Materials Project"}, {"formula": "HfB2", "space_group": "P6/mmm", "share_of_atoms": 0.429, "formation_energy_eV_per_atom": -1.07, "structure_is_from": "the Materials Project"}], "energy_above_that_mixture_meV_per_atom": 4}, "structure": {"cell": {"a": 3.089, "b": 3.36, "c": 13.919}, "sites": [["Hf", "2a", 0, 0, 0], ["Ti", "4j", 0.5, 0, 0.1867], ["B", "4i", 0, 0, 0.4325], ["B", "4j", 0.5, 0, 0.365]], "relaxed_in": "r²SCAN", "before_relaxation": {"source": "a calculated one, made by putting other elements into a structure from the Materials Project or the Crystallography Open Database and relaxing it with the learned potential PET-OMat", "space_group": "Immm", "cell": {"a": 3.1, "b": 3.374, "c": 13.91}, "sites": [["Hf", "2a", 0, 0, 0], ["Ti", "4j", 0.5, 0, 0.1861], ["B", "4i", 0, 0, 0.4323], ["B", "4j", 0.5, 0, 0.3651]]}}, "notes_on_the_results": {"notes": ["The relaxed crystal is itself among the listed phases, one built by analogy with a form of HfNb₂B₄.", "No lower state came from starting with parallel or opposed spins.", "Its electrons could fill whole bands, but these overlap the next by at least 1.77 eV."]}, "run_times": {"relaxation_and_ground_state": ["r²SCAN single point, 8 runs: from 7 s (7 atoms, 144 k-points, spin-polarised) to 26 s (14 atoms, 240 k-points, spin-polarised, light settings) on 4 vCPUs (AMD EPYC), summing to 1.7 min.", "r²SCAN single point, 3 runs (14 atoms, 240 k-points, spin-polarised, light settings): 9 to 11 s each on 16 vCPUs (AMD EPYC), summing to 30 s.", "r²SCAN relaxation (7 atoms, 512 k-points, 5 steps): 14 s on 4 vCPUs (AMD EPYC).", "r²SCAN single point with band energies (7 atoms, 640 k-points, bands at 512 k-points): 7 s on 16 vCPUs (AMD EPYC).", "r²SCAN single point with density of states (7 atoms, 405 k-points, 3,240-point k-mesh for the density of states): 8 s on 16 vCPUs (AMD EPYC).", "r²SCAN+SOC single point with density of states (7 atoms, 405 k-points, 3,240-point k-mesh for the density of states): 20 s on 16 vCPUs (AMD EPYC).", "Together these used 25 vCPU-minutes."]}}